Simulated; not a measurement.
{"formula": "Zr5Sn3", "space_group": "P6_3/mcm", "property": "relaxed structure and ground state", "method": {"name": "r²SCAN0", "program": "dft", "in_general": "The crystal is relaxed with density functional theory in a plane-wave PAW code, using r²SCAN0, a hybrid of r²SCAN with a quarter of exact exchange, with spin. DFT starts from a learned potential's guess (PET-MAD or PET-OMat) where that lies near the starting structure, and from the starting structure too where the guess goes far. A few collinear magnetic orders are tried wherever a moment survives, and the relaxation keeps the starting symmetry unless such an order lowers it. All this is at 0 K, for perfectly ordered crystals, without zero-point energy, spin–orbit coupling, a Hubbard U or long-range dispersion forces. Here r²SCAN relaxes each crystal first and searches its magnetic orders. r²SCAN0 then relaxes it again on a coarser k-mesh, and its energy is corrected to the usual mesh by the change that r²SCAN shows between the two. In HSE06, where we tested it, that leaves an error of about 2 meV per atom in an insulator, and up to 20 in a metal. Where both functionals give a crystal no moments and a gap of over 0.15 eV, and r²SCAN shows that the coarser mesh displaces its structure, that is corrected in the same way."}, "notes": ["r²SCAN0 began from r²SCAN's result, and ran on a coarser k-mesh. Its energy is corrected to the usual mesh by the change that r²SCAN shows between the two, which in a metal leaves it uncertain by 5 to 20 meV per atom."], "structure": {"cell": {"a": 8.487, "c": 5.768}, "sites": [["Zr", "4d", "1/3", "2/3", 0], ["Zr", "6g", 0.2493, 0, 0.25], ["Sn", "6g", 0.6088, 0, 0.25]], "relaxed_in": "r²SCAN0", "starting_structure": "a calculated one from the Materials Project", "before_relaxation": {"space_group": "P6_3/mcm", "cell": {"a": 8.524, "c": 5.798}, "sites": [["Zr", "4d", "1/3", "2/3", 0], ["Zr", "6g", 0.2493, 0, 0.25], ["Sn", "6g", 0.6092, 0, 0.25]]}}, "values": {"volume_Å3_per_atom": 22.49, "density_g_per_cm3": 7.5, "formation_energy_eV_per_atom": -0.71, "band_gap_eV": 0.0, "magnetic_order": "none"}, "notes_on_the_results": {"notes": ["Relaxed Zr₅Sn₃: space group P6_3/mcm, 16 atoms in the primitive cell, 22.49 Å³ per atom, 7.50 g/cm³", "Neighbours: Zr1 has 8 Zr (2 at 2.88 and 6 at 3.55 Å) and 6 Sn at 2.99 Å. Zr2 has 5 Sn (2 at 2.91, 1 at 3.05 and 2 at 3.13 Å) and 10 Zr (4 at 3.55, 4 at 3.58 and 2 at 3.66 Å). Sn has 9 Zr at 2.91 to 3.13 Å and 2 Sn at 3.42 Å.", "Formation energy: −0.710 eV per atom, from ω-Zr (space group P6/mmm; r²SCAN0 puts this form 18 meV per atom lower than hcp Zr) and grey Sn (space group Fd-3m).", "Magnetism: no moments. No lower state with moments came from a search in r²SCAN.", "r²SCAN had relaxed the crystal to 22.78 Å³ per atom.", "Band gap (r²SCAN0): none, so it is a metal."]}, "run_times": {"this_calculation": ["r²SCAN single point, 11 runs (16 atoms): from 7 s (45 k-points) to 2.1 min (96 k-points, spin-polarised, light settings) on 4 vCPUs (AMD EPYC), summing to 6.0 min.", "r²SCAN single point, 3 runs (16 atoms, 96 k-points, spin-polarised, light settings): 30 to 67 s each on 16 vCPUs (AMD EPYC), summing to 2.2 min.", "r²SCAN relaxation (16 atoms, 175 k-points, 5 steps): 8 s on 16 vCPUs (AMD EPYC).", "r²SCAN0 relaxation (16 atoms, 45 k-points, 4 steps): 8.4 min on 16 vCPUs (Intel Xeon).", "Together these used 3.3 vCPU-hours."]}}